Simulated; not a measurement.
{"formula": "La2Ti3O9", "space_group": "C2/m", "property": "electronic permittivity and Born charges", "method": {"name": "HSE06 perturbation theory, with the ions held, on the structure from r²SCAN", "program": "dft", "known_error": "In our tests of HSE06 on 19 crystals without moments, the electronic permittivity was typically 2% from the measured one, and at worst 35% too low."}, "notes": ["Those differ slightly, which adds to the error of any difference between the runs, and can by itself fail a check.", "The indices and the reflectance, at normal incidence, hold well below the gap and above the vibrations, and the polarisability is by Clausius and Mossotti's relation. A single permittivity is a mean over directions, and the single index and the reflectance follow from the mean electronic permittivity. The principal indices are listed lowest first, and the birefringence is their spread.", "Tensors have x along a and y in the plane of a and b, and a Born tensor is that of the atom at its site's listed position, with a row for each direction of the field. An element's sites are numbered in the structure's order.", "The remaining notes are on the crystal's structure and ground state.", "The gap in r²SCAN is typically 20 to 30% too narrow, by our tests."], "caution": "Some of these results are doubtful; see the notes after them.", "values": {"electronic_permittivity": 5.23, "refractive_index": 2.29, "principal_refractive_indices": [2.282, 2.29, 2.293], "birefringence": 0.011, "reflectance_below_the_gap": 0.153, "electronic_polarisability_Å3_per_formula_unit": 24.4, "electronic_permittivity_tensor": [[5.22, 0, 0.02], [0, 5.26, 0], [0.02, 0, 5.23]], "born_charges_e": [{"site": "La1", "mean": 4.23, "tensor": [[4.12, 0, 0.05], [0, 4.1, 0], [0.1, 0, 4.46]]}, {"site": "La2", "mean": 4.24, "tensor": [[4.45, 0, -0.13], [0, 4.43, 0], [-0.13, 0, 3.85]]}, {"site": "La3", "mean": 4.15, "tensor": [[4.25, 0, 0.07], [0, 4.27, 0], [0.07, 0, 3.93]]}, {"site": "Ti1", "mean": 6.67, "tensor": [[6.87, 0, -0.76], [0, 6.31, 0], [-0.79, 0, 6.84]]}, {"site": "Ti2", "mean": 6.59, "tensor": [[6.86, 0, 0.81], [0, 6.28, 0], [0.89, 0, 6.64]]}, {"site": "Ti3", "mean": 6.48, "tensor": [[5.74, 0, 0.04], [0, 7.12, 0], [-0.03, 0, 6.56]]}, {"site": "O1", "mean": -3.19, "tensor": [[-1.09, 0, -0.1], [0, -2.39, 0], [0.01, 0, -6.1]]}, {"site": "O2", "mean": -3.11, "tensor": [[-2.54, 0, 0.14], [0, -2.49, 0], [0, 0, -4.31]]}, {"site": "O3", "mean": -3.21, "tensor": [[-1.97, 0, 0.03], [0, -1.09, 0], [-0.01, 0, -6.57]]}, {"site": "O4", "mean": -3.04, "tensor": [[-2.45, 0, -0.11], [0, -2.49, 0], [-0.05, 0, -4.19]]}, {"site": "O5", "mean": -3.11, "tensor": [[-3.58, -1.4, 0.19], [-1.42, -3.61, -0.13], [0.22, -0.11, -2.12]]}, {"site": "O6", "mean": -3.15, "tensor": [[-3.78, -1.92, -0.06], [-1.83, -3.85, -0.05], [-0.06, -0.07, -1.82]]}, {"site": "O7", "mean": -3.11, "tensor": [[-3.53, 1.41, -0.16], [1.48, -3.66, -0.19], [-0.2, -0.18, -2.14]]}]}, "structure": {"cell": {"a": 16.408, "b": 5.463, "c": 9.528, "beta": 125}, "sites": [["La", "2a", 0, 0, 0], ["La", "2d", 0, 0.5, 0.5], ["La", "4i", 0.1683, 0, 0.5017], ["Ti", "4i", 0.0907, 0, 0.76], ["Ti", "4i", 0.2477, 0, 0.2323], ["Ti", "4i", 0.4182, 0, 0.7553], ["O", "2b", 0, 0.5, 0], ["O", "2c", 0, 0, 0.5], ["O", "4i", 0.1543, 0, 0.9972], ["O", "4i", 0.3293, 0, 0.5001], ["O", "8j", 0.0083, 0.242, 0.2669], ["O", "8j", 0.1591, 0.2511, 0.7263], ["O", "8j", 0.1665, 0.2397, 0.2588]], "relaxed_in": "r²SCAN", "starting_structure": "a calculated one from the Materials Project"}, "ground_state": {"method": "r²SCAN", "program": "dft", "energy_above_hull_meV_per_atom": 31, "magnetic_order": "none"}, "notes_on_the_results": {"notes": ["The field's k-mesh was a little too coarse. So HSE06's response is corrected by two thirds of the change that r²SCAN shows from that mesh to a converged one, since HSE06's electronic permittivity changed by about that share in our tests. Uncorrected, the mean electronic permittivity is 5.19.", "The structure's stability wasn't tested in HSE06. In r²SCAN a vibration at Γ is imaginary, at 82i cm⁻¹."]}, "run_times": {"this_property": ["HSE06 single point (28 atoms, 16 k-points): 26 s on 16 vCPUs (AMD EPYC).", "HSE06 DFPT permittivity and Born charges with their ground state (28 atoms, 16 k-points): 22 min on 16 vCPUs (AMD EPYC).", "r²SCAN DFPT permittivity and Born charges with their ground state (28 atoms, 16 k-points): 2.2 min on 16 vCPUs (AMD EPYC).", "r²SCAN DFPT permittivity and Born charges with their ground state (28 atoms, 45 k-points, further k-points of its own for the field's response): 65 s on 16 vCPUs (AMD EPYC).", "Together these used 6.9 vCPU-hours."]}}